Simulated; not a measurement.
{"formula": "IrSbAs", "space_group": "P2_1/c", "property": "point defect", "of": {"defect": "interstitial H"}, "method": {"name": "HSE06 supercell at one k-point, with the atoms held where r²SCAN left them after a search in PBEsol, and corrected for its size", "program": "VASP 6.6.1, with our DFT code for the band gap and the permittivities, our DFT code for the step to the valence-band top, and pydefect 0.10.1 for the correction", "known_error": "Hydrogen's levels were 0.09 eV from measured ones on average in eight semiconductors. Any check of this hybrid's levels against measurement, here or in the notes, used r²SCAN's step from the supercell's highest filled level to the valence-band top. None was repeated with the hybrid's own step, which is used here. That step is calculated in our DFT code, and is taken to be the same in VASP."}, "notes": ["Charges from +1 to −1 were calculated, in a supercell of 48 atoms whose images lie 9.5 Å apart. There, at one mean-value k-point, away from Γ, VASP relaxed 14 defect structures with PBEsol, and then, with r²SCAN, the best at each charge that the defect held. A relaxation stops, often at its first step in the second functional, once it is predicted to gain under 4 meV more in the first or 8 meV in the second, and that gain is counted. One that runs out of steps may have up to 50 meV left. The size correction (after Kumagai and Oba) uses a static permittivity of 26 to 28 by axis.", "Only its likeliest places were calculated, so a lower one may have been missed. Only the nearest neighbours are listed, so longer bonds may be left out."], "caution": "The crystal's structure or ground state is in some doubt; see the notes after the results.", "values": {"host_band_gap_eV": 1.27, "stable_charges": [1, -1], "transition_levels": [{"charges": "+1/-1", "above_valence_band_eV": 1.09, "below_conduction_band_eV": 0.19}]}, "structure": {"cell": {"a": 6.383, "b": 6.344, "c": 6.442, "beta": 113.64}, "sites": [["Ir", "4e", 0.2153, 0.008, 0.204], ["Sb", "4e", 0.3459, 0.6276, 0.1301], ["As", "4e", 0.1524, 0.136, 0.8226]], "relaxed_in": "r²SCAN", "starting_structure": "a calculated one from the Alexandria database"}, "ground_state": {"method": "r²SCAN", "program": "our DFT code", "energy_above_hull_meV_per_atom": 0, "magnetic_order": "none"}, "notes_on_the_results": {"notes": ["VASP then ran HSE06 on three of the defect's structures and on the perfect cell, with the atoms held. Those are the states that were stable in r²SCAN or might become so, and the hybrid hasn't tested any other charge. The valence-band top is the perfect cell's highest level, moved by HSE06's own step from its k-point to the true top, and the gap of 1.3 eV is HSE06's by our DFT code. These values leave out spin–orbit coupling, which narrows the ground state's gap by 0.05 eV. The step from the perfect cell's highest filled level to the valence-band top is 0.23 eV, by two HSE06 runs in our DFT code on r²SCAN's structures: the perfect supercell at its one k-point, and the crystal's own cell on a k-mesh. Having only one k-point shifts that level, usually downwards through the exact exchange, and counting the step from it cancels that error.", "As the Fermi level rises through the gap, the defect's charge goes from +1 to −1. (+1/−1) lies 1.09 eV above the valence-band top and 0.19 eV below the conduction-band bottom. It takes more than one electron at once (negative U), and there the charge 0 lies 0.18 eV higher by a hydrogen-like estimate.", "Counting from the valence-band top, the study from r²SCAN's energies, in the same gap, has (+1/−1) at 1.11 eV.", "At a charge of +1, it has 1 Ir at 1.59 Å. At a charge of −1, it has 1 As at 1.62 Å.", "The remaining notes are on the crystal's structure and ground state.", "Without spin–orbit coupling, a narrow gap in r²SCAN of a compound of Sb, Te, Hg or Tl can be too wide as well as too narrow."]}, "run_times": {"this_property": ["Our DFT code, r²SCAN single point (12 atoms, 40 k-points): 13 s on 4 vCPUs (AMD EPYC).", "Our DFT code, HSE06 single point with band energies (12 atoms, 72 k-points, bands at 5 k-points): 4.0 min on 16 vCPUs (AMD EPYC).", "Our DFT code, r²SCAN single point with band energies (12 atoms, 80 k-points, bands at 4 k-points): 13 s on 4 vCPUs (AMD EPYC).", "Our DFT code, r²SCAN DFPT Γ-point phonons, permittivity and Born charges with their ground state (12 atoms, 96 k-points, 490-point k-mesh for the density and further k-points of its own for the field's response): 3.8 min on 16 vCPUs (AMD EPYC).", "pydefect, finite-size charge corrections, 16 runs: 1 to 3 s each on 4 vCPUs, summing to 36 s.", "Our DFT code, HSE06 single point of the perfect supercell for the step to the valence-band top (48 atoms, 1 k-point): 25 s on 16 vCPUs (Intel Xeon).", "Our DFT code, HSE06 single point with band edges for the step to the valence-band top (12 atoms, 100 k-points): 46 s on 16 vCPUs (Intel Xeon).", "Its runs, timed or not, include those on the perfect crystal, and the semilocal search for the defect's structures."]}}